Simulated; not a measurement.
{"formula": "NaSeO2", "space_group": "P2/c", "property": "electric field gradients and quadrupole couplings", "method": {"name": "r²SCAN+rVV10", "program": "dft", "known_error": "In our tests on 74 crystals, 83 quadrupole couplings of various elements lay typically 10% from the measured ones, and within 25% four times in five, though small ones can be far off."}, "notes": ["The gradients are for atoms at rest. Vzz is the tensor's principal value of largest size. A coupling is the size of eQVzz/h, for the isotope's tabulated quadrupole moment Q (Stone, IAEA, INDC(NDS)-0833, 2021). A site's number counts its element's sites in the structure's order.", "The remaining notes are on the crystal's structure and ground state.", "The gap in r²SCAN+rVV10 is typically 20 to 30% too narrow, by our tests."], "caution": "Some of these results are doubtful; see the notes after them.", "values": {"sites": {"Na": {"Vzz_1e21_V_per_m2": -1.15, "asymmetry": 0.66, "Vzz_axis": "at 41° to its shortest bond (to O)", "isotope": "23Na", "quadrupole_coupling_size_MHz": 2.89, "highest_NQR_line_MHz": 1.54}, "Se": {"Vzz_1e21_V_per_m2": -25.6, "asymmetry": 0.93}, "O1": {"Vzz_1e21_V_per_m2": 14.0, "asymmetry": 0.16, "isotope": "17O", "quadrupole_coupling_size_MHz": 8.66, "highest_NQR_line_MHz": 2.58}, "O2": {"Vzz_1e21_V_per_m2": 13.9, "asymmetry": 0.11, "isotope": "17O", "quadrupole_coupling_size_MHz": 8.61, "highest_NQR_line_MHz": 2.58}}}, "structure": {"cell": {"a": 6.47, "b": 6.564, "c": 6.695, "beta": 120.98}, "sites": [["Na", "4g", 0.2444, 0.1198, 0.0124], ["Se", "4g", 0.2875, 0.3701, 0.5537], ["O", "4g", 0.1643, 0.1902, 0.6391], ["O", "4g", 0.3765, 0.2429, 0.3928]], "relaxed_in": "r²SCAN+rVV10", "starting_structure": "a calculated one from the Alexandria database"}, "ground_state": {"method": "r²SCAN+rVV10", "program": "dft", "energy_above_hull_meV_per_atom": 43, "magnetic_order": "none"}, "notes_on_the_results": {"notes": ["Where the asymmetry is near 1, Vzz's sign and axis say little."]}, "run_times": {"this_property": ["r²SCAN+rVV10 single point with electric field gradients (16 atoms, 180 k-points): 9 s on 16 vCPUs (Intel Xeon)."]}}